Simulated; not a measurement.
{"formula": "Zr3Pd3In2Al", "space_group": "Amm2", "property": "relaxed structure and formation energy", "method": {"name": "r²SCAN", "program": "dft", "known_error": "On alloys and other crystals with few anions or none in our tests, it missed measured formation enthalpies by 0.05 eV per atom and volumes by 1.5% on average. Its competing phases and elements may have used any of our builds. Put on one zero, their energies agreed within 0.13 meV per atom in nine of ten, but about one magnetic run in fifty ended in another state."}, "notes": ["A learned potential took the relaxation's first steps, and DFT finished it. No distortion of lower symmetry was looked for, except any that an order of spins or orbitals brings, so the crystal may be unstable against one.", "The hull is built from a list of measured and predicted phases of these elements, in the same method. Most of those were relaxed by a learned potential and then loosely by DFT, which in a few left the potential's cell as it was.", "In our tests the cohesive energies of 22 transition metals missed by 0.4 eV per atom on average, and a compound carries its elements' errors in proportion.", "The states at the Fermi level are averaged over about 0.1 eV.", "A label such as Zr1 counts that element's sites, in the structure's order.", "Our list of phases has no other structure of this formula, so none was compared."], "values": {"formation_energy_eV_per_atom": -0.721, "energy_above_hull_meV_per_atom": 1, "cohesive_energy_eV_per_atom": 4.92, "band_gap_eV": 0.0, "states_at_fermi_level_per_eV_per_atom": 0.33, "unenhanced_sommerfeld_coefficient_mJ_per_K2_per_mol_of_atoms": 0.78, "density_g_per_cm3": 8.3, "volume_Å3_per_atom": 18.89, "magnetic_order": "none", "dimensions_of_bonding": 3, "is_polar": true, "nearest_neighbours_Å": {"Pd–Al": 2.52, "Pd–In": 2.72, "Zr–Pd": 2.79}, "neighbours": {"Zr1": "5 Pd (4 at 2.85 and 1 at 3.15 Å), 2 Al at 3.00 Å, 4 In at 3.21 Å and 2 Zr at 3.60 Å", "Zr2": "5 Pd (2 at 2.79, 1 at 2.88 and 2 at 3.01 Å), 4 In (2 at 3.08 and 2 at 3.17 Å), 2 Al at 3.14 Å and 2 Zr at 3.60 Å", "Pd1": "2 Al at 2.52 Å, 4 In at 2.72 Å and 3 Zr (2 at 2.88 and 1 at 3.15 Å)", "Pd2": "1 Al at 2.67 Å, 2 In at 2.78 and 2.80 Å and 6 Zr (2 at 2.79, 2 at 2.85 and 2 at 3.01 Å)", "In": "4 Pd (2 at 2.72, 1 at 2.78 and 1 at 2.80 Å) and 6 Zr (2 at 3.08, 2 at 3.17 and 2 at 3.21 Å)", "Al": "4 Pd (2 at 2.52 and 2 at 2.67 Å) and 6 Zr (2 at 3.00 and 4 at 3.14 Å)"}, "shortest_distances_of_other_pairs_Å": {"In–Al": 3.35, "In–In": 3.41, "Pd–Pd": 3.6, "Al–Al": 3.6}, "lowest_mixture_of_other_formulas": [{"formula": "ZrPdIn", "space_group": "P-62c", "share_of_atoms": 0.667, "formation_energy_eV_per_atom": -0.683, "structure_is_from": "our own calculations"}, {"formula": "ZrPdAl", "space_group": "P-62c", "share_of_atoms": 0.333, "formation_energy_eV_per_atom": -0.801, "structure_is_by_analogy": true}], "energy_above_that_mixture_meV_per_atom": 1}, "structure": {"cell": {"a": 3.605, "b": 12.89, "c": 7.318}, "sites": [["Zr", "2a", 0, 0, 0], ["Zr", "4d", 0, 0.1969, 0.3841], ["Pd", "2a", 0, 0, 0.569], ["Pd", "4e", 0.5, 0.1619, 0.0992], ["In", "4e", 0.5, 0.1323, 0.7224], ["Al", "2b", 0.5, 0, 0.3277]], "relaxed_in": "r²SCAN", "before_relaxation": {"source": "a calculated one from the Open Quantum Materials Database", "space_group": "Amm2", "cell": {"a": 3.6, "b": 12.981, "c": 7.382}, "sites": [["Zr", "2a", 0, 0, 0], ["Zr", "4d", 0, 0.1968, 0.3862], ["Pd", "2a", 0, 0, 0.5691], ["Pd", "4e", 0.5, 0.1625, 0.0987], ["In", "4e", 0.5, 0.1329, 0.7236], ["Al", "2b", 0.5, 0, 0.326]]}}, "notes_on_the_results": {"notes": ["The formation energy is relative to ω-Zr (lower in r²SCAN than its usual form), fcc Pd (ferromagnetic in r²SCAN, unlike the real metal; the moments lower that metal by about 10 meV per Pd atom), tetragonal In and fcc Al.", "The relaxed crystal is itself among the listed phases, one from OQMD.", "No lower state came from starting with parallel or opposed spins."]}, "run_times": {"relaxation_and_ground_state": ["The learned potential PET-MAD, first guess at the structure, which DFT may not use (9 atoms): 15 s on 4 vCPUs (AMD EPYC).", "r²SCAN single point, 10 runs (9 atoms): from 13 s (224 k-points, light settings) to 31 s (540 k-points) on 4 vCPUs (AMD EPYC), summing to 3.7 min.", "r²SCAN single point, 4 runs (18 atoms, spin-polarised, light settings): from 12 s (5×5×5 k-mesh) to 20 s (112 k-points) on 16 vCPUs (AMD EPYC), summing to 70 s.", "r²SCAN relaxation (9 atoms, 210 k-points, 8 steps): 18 s on 16 vCPUs (AMD EPYC).", "r²SCAN single point with band energies (9 atoms, 256 k-points, bands at 226 k-points): 19 s on 16 vCPUs (AMD EPYC).", "Together these used 44 vCPU-minutes."]}}